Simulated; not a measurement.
{"formula": "KAg2Hg2F7", "space_group": "Imm2", "property": "band gap", "method": {"name": "HSE06, without phonons or spin–orbit coupling, but for the values that name the coupling", "program": "dft", "known_error": "In our tests on 80 compounds of Cu or Ag, HSE06 missed the measured gap by 0.35 eV on average, and was usually too narrow."}, "notes": ["HSE06's band edges were sought on its k-mesh, at points where the ground state's bands lie at or near their edges, and where its own levels pointed to a narrower gap. So a place that symmetry doesn't fix is usually taken from those bands, and is only rough.", "The change that spin–orbit coupling makes to the gap is from HSE06 made self-consistent with it.", "Coordinates of k are in the reciprocal axes of the conventional cell."], "caution": "The crystal's structure or ground state is in some doubt; see the notes after the results.", "values": {"band_gap_eV": 2.13, "gap_type": "indirect, but nearly direct", "valence_top_at": "near k = (0.1, 0.5, 0.4)", "conduction_bottom_at": "Γ", "least_direct_gap_eV": 2.15, "least_direct_gap_at": "Γ", "band_gap_with_spin_orbit_eV": 1.97, "gap_type_with_spin_orbit": "indirect", "least_direct_gap_with_spin_orbit_eV": 2.04}, "structure": {"cell": {"a": 3.786, "b": 18.842, "c": 5.695}, "sites": [["K", "2a", 0, 0, 0], ["Ag", "4d", 0, 0.3012, 0.4794], ["Hg", "4d", 0, 0.3859, 0.0364], ["F", "2b", 0, 0.5, 0.1536], ["F", "4d", 0, 0.1261, 0.7587], ["F", "4d", 0, 0.2726, 0.9137], ["F", "4d", 0, 0.4124, 0.6601]], "relaxed_in": "r²SCAN", "starting_structure": "a calculated one from the Alexandria database"}, "ground_state": {"method": "r²SCAN", "program": "dft", "energy_above_hull_meV_per_atom": 62, "band_gap_eV": 0.79, "band_gap_with_spin_orbit_eV": 0.65, "magnetic_order": "none"}, "notes_on_the_results": {"notes": ["The remaining notes are on the crystal's structure and ground state.", "The crystal's relaxation moved far from the starting structure."]}, "run_times": {"this_property": ["HSE06 single point with band energies, 2 runs (12 atoms): 18 s (25 k-points, bands at 2 k-points) and 1.8 min (100 k-points, bands at 4 k-points) on 16 vCPUs (Intel Xeon).", "HSE06+SOC single point with band energies (12 atoms, 25 k-points, bands at 2 k-points): 98 s on 16 vCPUs (AMD EPYC).", "Together these used 60 vCPU-minutes."]}}